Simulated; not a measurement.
{"formula": "Li3CrU2S6", "space_group": "P-1", "property": "band gap", "method": {"name": "HSE06, without phonons or spin–orbit coupling", "program": "dft", "known_error": "We have no test on such magnets, and in our tests on four magnetic dioxides of actinides HSE06 missed the measured gap by 0.3 eV on average."}, "notes": ["The least direct gap is taken within one spin.", "HSE06's band edges were sought on its k-mesh, at points where the ground state's bands lie at or near their edges, and where its own levels pointed to a narrower gap. So a place that symmetry doesn't fix is usually taken from those bands, and is only rough.", "HSE06 can open a false gap in a magnetic chalcogenide, pnictide or intermetallic compound of V, Cr, Fe, Co or Ni that is really a metal, or make a real gap far too wide: in one of our tests three times the measured one.", "HSE06 with spin–orbit coupling isn't set up here for magnets.", "Spin–orbit coupling, which is left out, splits a partly filled f shell, and may change this gap markedly.", "Coordinates of k are in the reciprocal axes of the conventional cell.", "The remaining notes are on the crystal's structure and ground state.", "A partly filled 5f shell has several states in r²SCAN, and a calculation can end in one that is up to 0.1 eV per atom above the lowest, with another gap and another ranking of the magnetic orders. An order of the 5f electrons can distort a crystal far more here than it really does: in our tests it strained a cubic one by 3.5%.", "The ground state's moments on uranium are the spins alone, without the orbital moments that spin–orbit coupling brings. The real moments on uranium, and their order, may be quite different, or they may vanish.", "r²SCAN puts the filled 5f levels of uranium too high and the empty ones too low, so the real gap may be much wider than r²SCAN's.", "The ground state's two gaps alone don't show whether spin–orbit coupling has inverted the bands.", "r²SCAN can choose the wrong magnetic order, or give one to a crystal that really has none."], "caution": "The crystal's structure or ground state is in some doubt; see the notes after the results.", "values": {"band_gap_eV": 0.71, "gap_type": "indirect", "valence_top_at": "zone-boundary point k = (0, 0.5, 0.5)", "conduction_bottom_at": "zone-boundary point k = (0.5, 0.5, 0)", "least_direct_gap_eV": 0.91, "least_direct_gap_at": "near k = (−0.11, 0.43, 0.39)", "band_gap_with_spin_orbit_eV": null}, "structure": {"cell": {"a": 6.527, "b": 6.659, "c": 6.664, "alpha": 61.08, "beta": 80.38, "gamma": 70.92}, "sites": [["Li", "1a", 0, 0, 0], ["Li", "2i", 0.0111, 0.3289, 0.3163], ["Cr", "1e", 0.5, 0.5, 0], ["U", "2i", 0.4982, 0.8332, 0.3366], ["S", "2i", 0.2367, 0.9269, 0.6624], ["S", "2i", 0.2601, 0.5794, 0.3058], ["S", "2i", 0.2614, 0.2691, 0.9967]], "relaxed_in": "r²SCAN", "starting_structure": "a calculated one from the Alexandria database"}, "ground_state": {"method": "r²SCAN", "program": "dft", "energy_above_hull_meV_per_atom": 60, "band_gap_eV": 0.11, "band_gap_with_spin_orbit_eV": 0.07, "magnetic_order": "ferromagnetic", "kind_of_order_is_decided_in_this_method": false}, "notes_on_the_results": {"notes": ["Both edges belong to the majority spin.", "The remaining notes are on the crystal's structure and ground state.", "The crystal's relaxation began in space group C2/m with 12 atoms in the primitive cell, and didn't keep that symmetry.", "The magnetic order is undecided, since an order that lay near or below parallel spins in rougher runs has no final run on this structure."]}, "run_times": {"this_property": ["HSE06 single point with band energies, 5 runs (12 atoms, 36 k-points, spin-polarised): from 10 min to 27 min (both of those: bands at 12 k-points) on 16 vCPUs (AMD EPYC), summing to 71 min.", "PBEsol+U single point, 2 runs (12 atoms, 18 k-points, spin-polarised): 13 to 82 s each on 4 vCPUs (Intel Xeon).", "PBEsol+U search for the lowest filling of the orbitals (12 atoms, 18 k-points, spin-polarised, light settings): 4.9 min on 4 vCPUs (Intel Xeon).", "HSE06 single point with band energies, with its SCF unconverged (12 atoms, 36 k-points, bands at 12 k-points, spin-polarised): 49 s on 16 vCPUs (AMD EPYC).", "Together these used 20 vCPU-hours."]}}